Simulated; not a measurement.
{"material": "amorphous SiO₂/largely crystalline HfO₂ with an oxide layer of Ba", "family": "dipole layers between amorphous silica and largely crystalline hafnia", "design": {"dopant": "Ba", "codopant": null, "share": 50}, "added_cations_1e14_per_cm2": {"Ba": 7.26}, "method": "Learned potentials made this structure. NEP89 quenched the two films, and PET-MAD relaxed them, and then, with every mass set to 25 u, melted the middle of the stack at 5000 K, held it at 3200 K for 4.5 ps, cooled it to 1400 K in 9 ps and then to 100 K, and relaxed it. r²SCAN at 500 eV (PAW, Γ point, dipole correction) then relaxed it for up to 12 steps, towards 0.12 eV/Å. Atoms tagged 0 stayed where the potentials put them, and those tagged 2 moved as one body. The undoped stacks' and crystalline oxides' values were calculated beforehand in the DFT code, with the same PAW files. A threshold shift is the vacuum step of a blank, which is the same stack with a layer of HfO₂, less this stack's.", "check_against_measurements": "This method missed its check: for six elements, differences between mean shifts were 0.32 V off, where 0.25 was allowed and predicting no change gives 0.44. That supports a large change's direction, and not its size. The other quantities are unchecked. No measured shift was compared for Ba.", "limits": "There is no silicon channel, gate metal or fixed charge, and the layer was put at the interface by hand. The potentials have no explicit long-range electrostatics. PET-MAD's energies favour large dipoles more than r²SCAN's do, so it probably exaggerates differences between layers. The slab's free faces can set its gap. The melt's height is fixed by an assumed volume for each oxide, which the added thickness mostly repeats.", "note": "This is one small glass. Its step scatters from glass to glass by 0.6 to 1.2 V, depending on the layer, so only the mean of many is a prediction. A state's shares are as the DFT code divides it among the atoms, and another division would give other shares.", "zero_of_the_shifts": "The blank only adds HfO₂ to HfO₂, which should shift nothing, yet its vacuum step lies 0.26 ± 0.05 V from that of the stack with no layer, for an unknown cause. So the zero of these shifts is unsure by about that much, and those from the blank were mostly more negative than the measured ones.", "threshold_shift_of_all_cells_V": {"mean": -1.329, "standard_error": 0.079, "cells": 126, "mean_from_the_stack_with_no_layer": -1.066}, "r2SCAN": {"vacuum_step_hafnia_less_silica_eV": -0.359, "slab_gap_eV": 3.692, "highest_filled_state_shares": {"O": 0.92, "Si": 0.0, "Hf": 0.03, "Ba": 0.04}, "lowest_empty_state_shares": {"O": 0.65, "Si": 0.12, "Hf": 0.03, "Ba": 0.21}, "threshold_shift_V": -1.069, "largest_force_left_eV_per_angstrom": 0.063, "dopants": {"Ba": {"effective_coordination_number": 5.36, "oxygen_bond_angstrom": 2.677, "share_of_its_oxygens_on_Si": 0.5, "share_of_its_oxygens_on_Hf": 0.6}}, "Si_O_Si_bridges": 44, "oxygens_on_one_Si": 9, "O_O_bonds": 0}, "structure_from_the_learned_potentials": {"cell_angstrom": [10.5, 10.5, 30.0], "elements": "O Si Si Si O O O Si O O O Si Si O Si O Si Si Si O Si O O Si O O O Si Si O O O O O Si O O Si O O Si O O O O Si O O Si O O O O Si O Si O O O Si Si O O Si O O O O O O O O O O O O O O O Hf O O O Hf O O O Hf O O Hf O Hf O O O O Hf O O O Hf O O Hf O O Hf Hf Hf O O O Hf O Hf O O O O O Hf Hf Hf Hf O O O Hf Hf O O Hf O O O Hf Hf Hf O Hf O O O O Ba Ba Ba O O O O Ba Ba O O Ba Ba O Ba", "tags": "0011110000011011100100011010011000111010011111001101010011111000110111101221211111121212122121112112222112212112212122121212211112221222112122211111111111111111", "positions_angstrom": [[3.377, 3.662, 6.042], [4.443, 4.417, 7.026], [6.872, 6.251, 9.21], [8.997, 8.901, 12.867], [9.552, 6.056, 11.535], [1.44, 6.38, 12.104], [4.053, 10.207, 8.491], [3.452, 9.07, 7.488], [10.32, 10.194, 5.856], [0.429, 7.787, 7.139], [9.6, 4.135, 7.354], [5.213, 8.007, 12.289], [4.812, 10.246, 10.009], [0.727, 4.237, 5.399], [3.58, 2.115, 11.747], [3.78, 0.737, 10.862], [3.004, 5.977, 12.194], [1.226, 7.245, 8.488], [0.24, 4.218, 8.472], [3.238, 5.006, 13.432], [5.361, 7.169, 6.971], [0.87, 9.965, 8.311], [9.397, 2.346, 5.365], [0.211, 7.108, 11.344], [0.625, 1.222, 10.297], [4.699, 8.564, 6.584], [7.925, 2.011, 11.31], [9.644, 3.925, 5.767], [10.428, 0.563, 8.986], [3.663, 7.433, 12.51], [8.964, 0.12, 9.606], [4.219, 6.012, 6.904], [7.773, 5.666, 7.998], [6.551, 6.678, 5.979], [0.562, 2.684, 11.034], [4.659, 3.194, 11.147], [10.431, 3.697, 9.946], [0.819, 9.331, 6.811], [3.73, 1.74, 13.301], [2.749, 7.837, 8.326], [1.814, 3.294, 6.245], [7.691, 6.945, 10.368], [9.374, 9.534, 14.262], [5.374, 9.008, 13.508], [6.893, 4.412, 19.067], [6.879, 6.578, 17.267], [6.019, 4.172, 6.634], [0.948, 5.666, 8.584], [7.82, 0.478, 10.72], [6.334, 0.356, 10.017], [9.992, 1.498, 7.733], [10.406, 8.548, 12.088], [1.41, 1.772, 5.835], [4.554, 4.423, 10.051], [2.364, 9.515, 6.36], [7.235, 5.285, 6.489], [6.109, 6.624, 12.242], [2.101, 2.809, 11.521], [0.672, 7.731, 9.92], [8.444, 3.085, 12.473], [7.873, 6.303, 11.899], [4.112, 3.984, 8.551], [5.928, 7.349, 8.498], [10.37, 1.303, 6.151], [6.026, 5.029, 9.86], [10.112, 2.947, 12.333], [1.483, 3.366, 7.843], [8.054, 9.932, 11.962], [4.932, 8.847, 10.844], [7.753, 4.609, 12.238], [3.505, 5.461, 10.724], [8.346, 4.826, 5.372], [4.539, 10.437, 17.125], [3.343, 5.407, 22.817], [10.342, 0.156, 22.814], [8.548, 1.518, 20.949], [6.842, 7.935, 22.627], [6.878, 7.857, 16.323], [6.78, 1.698, 18.905], [3.25, 8.13, 20.56], [5.124, 6.779, 20.937], [1.57, 2.038, 20.84], [5.155, 1.517, 20.973], [10.343, 3.933, 24.203], [3.431, 7.058, 18.846], [8.591, 2.64, 24.574], [2.373, 2.317, 16.1], [1.592, 1.27, 23.097], [10.146, 9.54, 18.734], [5.092, 7.892, 24.583], [3.343, 3.932, 24.2], [10.275, 6.964, 18.95], [5.094, 1.269, 23.097], [8.6, 4.074, 20.83], [1.605, 6.757, 20.902], [9.842, 1.914, 18.76], [3.341, 2.681, 22.614], [3.78, 1.158, 15.531], [3.128, 4.481, 19.276], [1.596, 5.08, 24.634], [3.342, 0.154, 22.811], [8.592, 6.525, 23.114], [1.592, 2.639, 24.568], [8.301, 5.748, 17.227], [1.601, 5.836, 18.8], [8.593, 10.336, 24.631], [10.343, 5.409, 22.822], [6.844, 8.298, 20.486], [10.342, 9.189, 24.21], [5.223, 0.37, 18.997], [3.628, 1.643, 18.933], [5.093, 2.638, 24.569], [10.335, 2.685, 22.616], [8.717, 5.53, 19.404], [5.093, 5.079, 24.633], [10.401, 8.358, 20.419], [10.334, 7.936, 22.628], [8.59, 7.893, 24.589], [2.749, 9.961, 15.115], [6.841, 2.683, 22.614], [0.102, 4.47, 19.287], [8.592, 1.273, 23.1], [6.855, 2.938, 20.534], [5.095, 6.521, 23.111], [6.844, 3.932, 24.202], [8.598, 9.316, 20.723], [8.441, 0.348, 17.015], [6.858, 9.595, 18.917], [8.56, 0.271, 19.006], [3.343, 9.188, 24.206], [6.845, 5.408, 22.819], [1.594, 10.335, 24.628], [10.19, 2.82, 20.477], [5.092, 10.335, 24.629], [1.59, 7.893, 24.581], [8.594, 5.081, 24.635], [5.026, 5.498, 19.322], [3.473, 2.803, 20.485], [6.843, 9.187, 24.209], [4.869, 9.335, 20.349], [1.593, 6.522, 23.111], [6.844, 0.155, 22.814], [3.34, 7.933, 22.626], [8.504, 6.793, 20.949], [6.845, 6.943, 18.925], [1.34, 4.266, 15.016], [2.26, 9.728, 12.788], [7.005, 10.413, 14.954], [5.532, 2.132, 15.527], [7.994, 2.701, 13.95], [1.572, 6.004, 16.867], [1.718, 9.337, 20.332], [1.483, 0.686, 18.062], [7.721, 2.897, 16.784], [8.231, 7.479, 13.044], [5.484, 5.723, 17.174], [9.597, 8.243, 16.55], [5.589, 4.06, 13.886], [5.112, 4.053, 20.76], [4.068, 7.935, 16.121]]}, "structure_after_r2SCAN": {"cell_angstrom": [10.5, 10.5, 30.0], "elements": "O Si Si Si O O O Si O O O Si Si O Si O Si Si Si O Si O O Si O O O Si Si O O O O O Si O O Si O O Si O O O O Si O O Si O O O O Si O Si O O O Si Si O O Si O O O O O O O O O O O O O O O Hf O O O Hf O O O Hf O O Hf O Hf O O O O Hf O O O Hf O O Hf O O Hf Hf Hf O O O Hf O Hf O O O O O Hf Hf Hf Hf O O O Hf Hf O O Hf O O O Hf Hf Hf O Hf O O O O Ba Ba Ba O O O O Ba Ba O O Ba Ba O Ba", "tags": "0011110000011011100100011010011000111010011111001101010011111000110111101221211111121212122121112112222112212112212122121212211112221222112122211111111111111111", "positions_angstrom": [[3.377, 3.662, 6.042], [4.443, 4.417, 7.026], [6.897, 6.279, 9.207], [8.964, 8.997, 12.784], [9.599, 6.095, 11.537], [1.478, 6.533, 12.091], [4.053, 10.207, 8.491], [3.452, 9.07, 7.488], [10.32, 10.194, 5.856], [0.429, 7.787, 7.139], [9.6, 4.135, 7.354], [5.23, 8.101, 12.246], [4.813, 10.303, 9.974], [0.727, 4.237, 5.399], [3.591, 2.199, 11.675], [3.796, 0.826, 10.787], [3.021, 6.049, 12.13], [1.226, 7.245, 8.488], [0.24, 4.218, 8.472], [3.211, 4.992, 13.296], [5.361, 7.169, 6.971], [0.87, 9.965, 8.311], [9.397, 2.346, 5.365], [0.215, 7.189, 11.328], [0.615, 1.224, 10.303], [4.699, 8.564, 6.584], [7.941, 2.041, 11.24], [9.644, 3.925, 5.767], [10.428, 0.563, 8.986], [3.724, 7.457, 12.531], [8.96, 0.119, 9.569], [4.219, 6.012, 6.904], [7.773, 5.666, 7.998], [6.551, 6.678, 5.979], [0.555, 2.7, 11.015], [4.672, 3.281, 11.119], [10.39, 3.686, 9.924], [0.819, 9.331, 6.811], [3.737, 1.797, 13.204], [2.749, 7.837, 8.326], [1.814, 3.294, 6.245], [7.764, 6.984, 10.322], [9.337, 9.763, 14.101], [5.337, 9.159, 13.414], [6.807, 4.766, 18.766], [6.821, 6.876, 16.944], [6.019, 4.172, 6.634], [0.948, 5.666, 8.584], [7.8, 0.514, 10.647], [6.325, 0.412, 9.935], [9.992, 1.498, 7.733], [10.375, 8.641, 12.012], [1.41, 1.772, 5.835], [4.562, 4.491, 10.026], [2.364, 9.515, 6.36], [7.235, 5.285, 6.489], [6.165, 6.746, 12.184], [2.104, 2.873, 11.431], [0.654, 7.767, 9.887], [8.422, 3.144, 12.394], [7.916, 6.373, 11.869], [4.112, 3.984, 8.551], [5.928, 7.349, 8.498], [10.37, 1.303, 6.151], [6.04, 5.075, 9.858], [10.101, 2.983, 12.305], [1.483, 3.366, 7.843], [7.956, 9.925, 11.852], [4.903, 8.901, 10.793], [7.764, 4.682, 12.159], [3.512, 5.564, 10.646], [8.346, 4.826, 5.372], [4.436, 10.693, 16.904], [3.245, 5.807, 22.496], [10.244, 0.556, 22.493], [8.465, 1.889, 20.633], [6.744, 8.334, 22.306], [6.837, 8.145, 15.997], [6.708, 2.04, 18.608], [3.173, 8.488, 20.245], [5.039, 7.141, 20.606], [1.474, 2.389, 20.512], [5.059, 1.895, 20.653], [10.245, 4.333, 23.882], [3.35, 7.4, 18.525], [8.493, 3.04, 24.253], [2.283, 2.616, 15.833], [1.495, 1.67, 22.776], [10.062, 9.88, 18.463], [4.994, 8.292, 24.262], [3.245, 4.332, 23.879], [10.184, 7.307, 18.666], [4.996, 1.669, 22.776], [8.517, 4.435, 20.516], [1.519, 7.127, 20.584], [9.744, 2.272, 18.433], [3.243, 3.081, 22.292], [3.699, 1.433, 15.338], [3.021, 4.837, 18.958], [1.498, 5.48, 24.313], [3.245, 0.554, 22.49], [8.495, 6.925, 22.793], [1.494, 3.039, 24.247], [8.244, 6.048, 16.926], [1.509, 6.198, 18.505], [8.495, 10.736, 24.31], [10.246, 5.809, 22.5], [6.754, 8.64, 20.167], [10.244, 9.589, 23.888], [5.138, 0.73, 18.73], [3.552, 2.017, 18.601], [4.995, 3.038, 24.248], [10.237, 3.085, 22.295], [8.633, 5.878, 19.106], [4.995, 5.478, 24.312], [10.313, 8.714, 20.126], [10.236, 8.336, 22.307], [8.492, 8.293, 24.268], [2.62, 10.232, 14.949], [6.743, 3.082, 22.293], [0.028, 4.82, 18.979], [8.494, 1.672, 22.778], [6.76, 3.305, 20.217], [4.997, 6.921, 22.79], [6.746, 4.332, 23.881], [8.502, 9.675, 20.428], [8.392, 0.654, 16.747], [6.764, 9.941, 18.621], [8.468, 0.602, 18.733], [3.245, 9.588, 23.885], [6.747, 5.808, 22.498], [1.496, 10.735, 24.307], [10.103, 3.177, 20.152], [4.994, 10.734, 24.308], [1.492, 8.293, 24.26], [8.497, 5.48, 24.314], [4.933, 5.844, 19.001], [3.37, 3.166, 20.152], [6.745, 9.587, 23.888], [4.776, 9.699, 20.065], [1.495, 6.922, 22.79], [6.746, 0.554, 22.493], [3.242, 8.332, 22.305], [8.402, 7.163, 20.629], [6.759, 7.28, 18.586], [1.197, 4.537, 14.817], [2.273, 9.808, 12.659], [6.943, 10.703, 14.756], [5.455, 2.398, 15.402], [7.946, 2.786, 13.861], [1.442, 6.397, 16.571], [1.646, 9.69, 20.005], [1.398, 0.983, 17.783], [7.781, 3.192, 16.565], [8.288, 7.536, 13.031], [5.428, 6.012, 16.832], [9.58, 8.507, 16.317], [5.602, 4.364, 13.918], [5.01, 4.419, 20.429], [4.001, 8.256, 15.938]]}, "run_times": ["melt and quench of 2 cells with the learned potential PET-MAD, 64 runs (160 atoms): 2,282 to 7,462 s each on 4 vCPUs (AMD EPYC, Intel Xeon).", "r²SCAN relaxation, 126 runs (160 atoms): 100 to 864 s each on 16 vCPUs (AMD EPYC, Intel Xeon).", "HSE06 single point, 4 runs (160 atoms): 441 to 710 s each on 16 vCPUs (AMD EPYC, Intel Xeon)."]}